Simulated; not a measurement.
{"formula": "Ti2Pd2GaSb", "space_group": "I-42d", "property": "elastic stiffness", "method": {"name": "r²SCAN, from the stresses under strains of about 1% with the atoms relaxed, at 0 K", "program": "dft", "known_error": "In our tests of r²SCAN on semiconductors and insulators without moments, the bulk modulus was typically 6% from the measured one (167 crystals), and the shear modulus 4%, mostly too high (57)."}, "notes": ["The constants are the independent ones, in Voigt's notation, with x along a and y in the plane of a and b.", "The first three moduli are a polycrystal's, as Hill's means of Reuss's and Voigt's bounds, and they give the sound speeds and the Debye temperature. The hydrostatic bulk modulus is a single crystal's, in the limit of zero pressure. The minimum conductivity is Cahill's estimate of what vibrations alone would carry in the same solid fully disordered, at high temperature, and isn't the crystal's.", "An elastically stable crystal can still have unstable vibrations.", "The values leave out spin–orbit coupling.", "The remaining notes are on the crystal's structure and ground state.", "In an intermetallic compound, boride, carbide or silicide of a transition metal, the gap in r²SCAN can be too wide as well as too narrow."], "structure": {"cell": {"a": 6.068, "c": 12.092}, "sites": [["Ti", "8c", 0, 0, 0.2438], ["Pd", "8d", 0.242, 0.25, 0.125], ["Ga", "4a", 0, 0, 0], ["Sb", "4b", 0, 0, 0.5]], "relaxed_in": "r²SCAN", "starting_structure": "a calculated one from the Open Quantum Materials Database"}, "values": {"bulk_modulus_GPa": 134, "shear_modulus_GPa": 51.7, "young_modulus_GPa": 137, "poisson_ratio": 0.33, "elastically_stable": true, "elastic_constants_GPa": {"C11": 182, "C12": 111, "C13": 109, "C33": 180, "C44": 66.5, "C66": 66.4}, "density_g_per_cm3": 7.46, "hydrostatic_bulk_modulus_GPa": 134, "bulk_modulus_bounds_GPa": [134, 134], "shear_modulus_bounds_GPa": [49.3, 54.1], "universal_anisotropy_index": 0.48, "bulk_over_shear_modulus": 2.58, "young_moduli_along_x_y_z_GPa": [98.1, 98.1, 97.9], "linear_compressibilities_along_x_y_z_per_TPa": [2.45, 2.45, 2.59], "longitudinal_sound_speed_km_per_s": 5.21, "transverse_sound_speed_km_per_s": 2.63, "mean_sound_speed_km_per_s": 2.95, "debye_temperature_K": 332, "minimum_lattice_thermal_conductivity_W_per_m_K": 0.83}, "ground_state": {"method": "r²SCAN", "program": "dft", "energy_above_hull_meV_per_atom": 8, "magnetic_order": "none"}, "run_times": {"this_property": ["r²SCAN relaxation in a fixed cell for the elastic constants, 5 runs (12 atoms, 245 k-points): from 11 s (1 step) to 40 s (4 steps) on 16 vCPUs (AMD EPYC), summing to 2.4 min."]}}